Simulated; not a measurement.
{"formula": "CaRh4As3", "space_group": "P4/mmm", "property": "orbital make-up of the electronic states", "method": {"name": "r²SCAN, with Löwdin's projections of the states", "program": "our DFT code", "known_error": "In our tests on 61 crystals, our DFT code and VASP agreed within 0.05 eV on a centre and 1 point on a share nine times in ten, but another choice of orbitals often changes a share by 10 to 60% of itself, and typically moves a centre by 0.1 eV, or by 0.3 for an early metal's d and 0.7 for a metal's p."}, "notes": ["Our DFT code projects the states on free atoms' orbitals, made orthogonal by Löwdin's method, and our own script averages over energy, so counts and shares are approximate.", "A shell's centre is the mean energy of the middle 80% of its filled states, over all its element's atoms, and its marks are the means around their 10% and 90% points. Its count includes its share of the bonds, so a formally empty shell has one too.", "Energies are from the Fermi level, and states are counted down to −12 eV, or −17 for As 4s and As 4p. A shell may have gaps between its marks, so its centre is a mean and needn't be a level. Weight in a distant band can pull a mark far out, and the centre too.", "Densities of states are of both spins, and are converged to about 5%, except beside narrow peaks and in dips. Those at the Fermi level are averaged over about 0.1 eV, so beside a steep edge they take in its tail.", "The rest of the states lies in shells that aren't named, such as most elements' outer s, or in no orbital, as between the atoms. Most metals' empty p shells aren't projected on, so their neighbours' counts and shares take in part of that weight.", "The empty d shell of Ca is projected on for the shares, and not for the counts.", "The d shell of Ca is wide enough to take in part of the neighbours' states, so its weight at the Fermi level can be too high."], "values": {"filled_shells": {"Rh 4d": {"electrons_per_atom": 8.3, "centre_eV": -3.11, "lower_mark_eV": -5.6, "upper_mark_eV": -1.4}, "As 4s": {"electrons_per_atom": 1.6, "centre_eV": -12.64, "lower_mark_eV": -13.7, "upper_mark_eV": -6.8}, "As 4p": {"electrons_per_atom": 3.5, "centre_eV": -5.18, "lower_mark_eV": -6.8, "upper_mark_eV": -1.9}}, "states_at_the_fermi_level_per_eV_per_atom": 0.4, "mean_states_per_eV_per_atom_in_ranges_from_the_fermi_level": {"−1.5 to 0 eV": 0.43, "−0.3 to 0 eV": 0.33, "0 to 0.3 eV": 0.43, "0 to 1.5 eV": 0.56}, "shares_at_the_fermi_level_percent": {"Rh 4d": 64, "As 4p": 21, "Ca 3d": 7, "As 4s": 3, "the rest": 5}, "states_at_the_fermi_level_per_eV_per_atom_of_its_element": {"Ca 3d": 0.23, "Rh 4d": 0.51, "As 4s": 0.027, "As 4p": 0.23}}, "structure": {"cell": {"a": 4.084, "c": 8.094}, "sites": [["Ca", "1a", 0, 0, 0], ["Rh", "4i", 0, 0.5, 0.3215], ["As", "1b", 0, 0, 0.5], ["As", "2h", 0.5, 0.5, 0.1609]], "relaxed_in": "r²SCAN", "starting_structure": "a calculated one from the Alexandria database"}, "ground_state": {"method": "r²SCAN", "program": "our DFT code", "energy_above_hull_meV_per_atom": 38, "magnetic_order": "none"}, "notes_on_the_results": {"notes": ["Within 1.5 eV of the Fermi level the density of states, per eV and atom and averaged over about 0.1 eV, is highest (1.22) at the lower end of that range. Within 1.5 eV of the Fermi level it is lowest (0.27) at −0.45 eV."]}, "run_times": {"this_property": ["Our DFT code, r²SCAN single point with density of states, 2 runs (8 atoms, 405 k-points, 2,048-point k-mesh for the density of states): 12 to 13 s each on 16 vCPUs (AMD EPYC).", "Of these, the runs added for the analysis of the shells (methods run: r²SCAN) used 3.2 vCPU-minutes.", "Of these, the runs added for the analysis of the Fermi level (methods run: r²SCAN) used 3.5 vCPU-minutes.", "A calculation may also rest on runs that weren't added for it."]}}